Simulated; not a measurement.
{"formula": "Sr2NiWO6", "space_group": "C2/m", "property": "phonon spectrum", "method": {"name": "harmonic phonons by finite displacements in r²SCAN+U", "program": "Our DFT code for the forces and phonopy 4.13 for the dynamical matrices, with our own scripts for the force constants, their interpolation and the sums", "known_error": "In our tests of r²SCAN, 11 of 136 crystals with a measured structure had an imaginary mode, and in 7 crystals whose lowest mode was at 20i to 73i cm⁻¹, VASP's lay within 9 cm⁻¹ of it. Those tests had phonopy's usual interpolation, and not this one, which hasn't been tested against measurement. It's least sure for the softest sound waves, which it can make too stiff or too soft, above all in layers, chains or molecules."}, "notes": ["The force constants are from frozen waves at 6 distinct wavevectors, on a superlattice that is at least 11 Å across.", "The LO–TO splitting is from Born charges and ε∞ found by perturbation theory in our DFT code with PBEsol+U, on the crystal as relaxed in PBEsol+U, with a U of 6.2 eV on Ni and 6.2 eV on W, so the longitudinal modes and the highest frequency are less sure than the rest.", "The zone's boundary is listed only where a wave doubles the cell.", "A negative frequency is an imaginary one.", "Wavevectors q are in the reciprocal axes of the conventional cell.", "The values leave out spin–orbit coupling.", "The remaining notes are on the crystal's structure and ground state.", "In our tests on oxides of divalent Mn or Ni, the gap in r²SCAN with a U was mostly too narrow, by up to 1.8 eV.", "r²SCAN+U can choose the wrong magnetic order, or give one to a crystal that really has none."], "caution": "Some of these results are doubtful; see the notes after them.", "values": {"has_imaginary_modes": true, "most_imaginary_frequency_cm-1": -34, "most_imaginary_at": "q = (1, 0, 0)", "highest_frequency_cm-1": 853, "optical_frequencies_at_gamma_cm-1": [47, 56, 128, 133, 134, 136, 139, 153, 178, 244, 249, 252, 252, 265, 296, 308, 314, 326, 435, 446, 454, 613, 618, 620, 620, 628, 853], "frequencies_at_zone_boundary_cm-1": {"q = (1, 0, 0)": [-34, 82, 85, 102, 117, 132, 135, 142, 151, 165, 215, 216, 221, 245, 265, 281, 296, 298, 372, 384, 392, 406, 446, 474, 607, 618, 623, 628, 759, 833], "q = (0, 0, 1/2)": [66, 81, 97, 102, 115, 122, 141, 154, 156, 173, 175, 200, 207, 240, 250, 261, 262, 318, 340, 353, 412, 427, 450, 479, 570, 580, 651, 657, 781, 840], "q = (1, 0, 1/2)": [69, 89, 93, 98, 115, 125, 134, 141, 161, 177, 179, 204, 204, 239, 250, 265, 289, 294, 332, 360, 415, 428, 453, 474, 572, 577, 654, 654, 782, 840], "q = (1/2, 1/2, 0)": [70, 84, 98, 99, 117, 133, 145, 157, 164, 173, 183, 213, 241, 248, 249, 255, 263, 288, 349, 365, 418, 432, 435, 462, 574, 578, 653, 659, 781, 838], "q = (1/2, 1/2, 1/2)": [79, 82, 87, 100, 104, 118, 135, 140, 145, 182, 215, 227, 232, 242, 249, 272, 283, 311, 377, 379, 393, 397, 452, 472, 613, 613, 624, 625, 761, 832]}, "dispersion_cm-1": {"(ζ, 0, 0)": {"ζ = 0": [0, 0, 0, 47, 56, 128, 133, 136, 139, 153, 157, 178, 244, 251, 253, 260, 265, 299, 308, 326, 434, 435, 446, 454, 613, 620, 620, 628, 750, 853], "ζ = 1/2*": [-21, 66, 84, 111, 116, 118, 129, 137, 144, 152, 163, 213, 231, 244, 260, 268, 281, 299, 325, 346, 422, 440, 441, 461, 612, 613, 621, 627, 762, 847], "ζ = 1": [-34, 82, 85, 102, 117, 132, 135, 142, 151, 165, 215, 216, 221, 245, 265, 281, 296, 298, 372, 384, 392, 406, 446, 474, 607, 618, 623, 628, 759, 833]}, "(0, ζ, 0)": {"ζ = 0": [0, 0, 0, 47, 56, 133, 134, 136, 139, 153, 155, 178, 248, 249, 252, 258, 266, 296, 314, 326, 427, 435, 446, 454, 619, 620, 620, 628, 747, 853], "ζ = 1/2*": [74, 79, 98, 107, 125, 129, 139, 151, 160, 165, 186, 214, 230, 239, 254, 275, 284, 301, 339, 355, 404, 433, 450, 458, 580, 614, 618, 658, 773, 837], "ζ = 1": [-34, 82, 85, 102, 117, 132, 135, 142, 151, 165, 215, 216, 221, 245, 265, 281, 296, 298, 372, 384, 392, 406, 446, 474, 607, 618, 623, 628, 759, 833]}, "(0, 0, ζ)": {"ζ = 0": [0, 0, 0, 47, 56, 128, 133, 136, 138, 139, 165, 178, 244, 249, 253, 260, 265, 296, 308, 319, 435, 446, 448, 454, 613, 620, 620, 624, 752, 853], "ζ = 1/4*": [46, 55, 101, 103, 115, 119, 129, 129, 139, 142, 146, 197, 235, 250, 251, 260, 268, 315, 320, 324, 428, 437, 448, 469, 586, 594, 641, 647, 764, 850], "ζ = 1/2": [66, 81, 97, 102, 115, 122, 141, 154, 156, 173, 175, 200, 207, 240, 250, 261, 262, 318, 340, 353, 412, 427, 450, 479, 570, 580, 651, 657, 781, 840]}}, "density_of_states": {"bin_width_cm-1": 50, "percent_of_modes": [1, 10, 16, 9, 11, 11, 6, 5, 6, 6, 0, 4, 8, 1, 0, 3, 3, 0], "percent_imaginary": "<0.1"}, "mean_frequency_cm-1": null, "zero_point_energy_meV_per_atom": null, "vibrational_entropy_J_per_K_mol_atoms": null, "isochoric_heat_capacity_J_per_K_mol_atoms": null}, "measured": ["The measured highest Raman-active phonon that isn't an LO mode is 850 cm⁻¹, at room temperature, by Raman spectroscopy, on a nanocrystalline powder, for the crystal whose published structure has space group I4/m (Bijelić et al., Molecules, 2020).", "A measured frequency includes anharmonicity, which a harmonic one leaves out, and a mode that the measurement doesn't see can lie higher.", "Measured on Sr2NiWO6 (I4/m): highest zone-centre phonon 850 cm⁻¹ (powder, Raman)."], "structure": {"cell": {"a": 9.658, "b": 5.571, "c": 5.615, "beta": 125.49}, "sites": [["Sr", "4i", 0.2506, 0, 0.7481], ["Ni", "2a", 0, 0, 0], ["W", "2d", 0, 0.5, 0.5], ["O", "4i", 0.2592, 0, 0.2081], ["O", "8j", 0.0267, 0.258, 0.2868]], "relaxed_in": "r²SCAN+U (U = 2.4 eV on Ni and 3 eV on W)", "starting_structure": "a calculated one from the Alexandria database"}, "ground_state": {"method": "r²SCAN+U", "program": "our DFT code", "energy_above_hull_meV_per_atom": 0, "magnetic_order": "antiferromagnetic"}, "notes_on_the_results": {"notes": ["For the interpolation, each force constant, apart from the dipoles' part, which is summed by Ewald's method, is shared among its pair's periodic images, with weights that fall as the seventh power of their distance, and the shares are then adjusted to meet Born and Huang's conditions of rotational invariance and zero stress. That leaves the modes at the superlattice's own wavevectors as they were calculated.", "There are imaginary modes at 1 of the 6 wavevectors that were calculated. The lowest calculated mode is 34i cm⁻¹ at the zone-boundary point q = (1, 0, 0). It has 62% of its kinetic energy on O and 38% on Sr. O moves furthest. So the crystal would distort at 0 K, unless zero-point motion prevents it. Heat can make such a structure stable, which harmonic phonons can't show.", "The optical frequencies at Γ are without the shift of the longitudinal modes, which takes none above the highest.", "The sums over the modes don't count as values, since they need every mode to be real. With every imaginary mode taken as a real one of the same size, the sums over the zone give a mean frequency of 323 cm⁻¹, a zero-point energy of 60.0 meV per atom, and at 298 K an entropy of 22.7 and a heat capacity of 19.8 J/(K·mol of atoms). The lowest gap in the spectrum runs from 479 to 570 cm⁻¹.", "The forces are those of its calculated antiferromagnetic order at 0 K.", "The dispersion's lines are in the reciprocal axes of the conventional cell, and run from Γ up to the wave that doubles the primitive cell. A point with * is interpolated, which is least sure for the lowest branches, and can make a real mode imaginary, or an imaginary one real. At ζ = 0 the longitudinal modes have their shift for that direction."]}, "run_times": {"this_property": ["Our DFT code, r²SCAN+U single point (20 atoms, 32 k-points, spin-polarised): 71 s on 4 vCPUs (Intel Xeon).", "Our DFT code, r²SCAN+U single point, 84 runs (spin-polarised): from 12 s (20 atoms, 32 k-points) to 68 s (40 atoms, 16 k-points) on 16 vCPUs (Intel Xeon), summing to 45 min.", "Our DFT code, PBEsol+U single point (20 atoms, 32 k-points, spin-polarised): 26 s on 4 vCPUs (Intel Xeon).", "Our DFT code, PBEsol+U single point (20 atoms, 192 k-points, spin-polarised): 21 s on 16 vCPUs (Intel Xeon).", "Our DFT code, PBEsol+U relaxation (20 atoms, 32 k-points, spin-polarised, 6 steps): 14 s on 16 vCPUs (Intel Xeon).", "Our DFT code, PBEsol+U single point with band energies, 3 runs (20 atoms, 192 k-points, spin-polarised): from 17 s (bands at 10 k-points) to 34 s (bands at 92 k-points) on 16 vCPUs (Intel Xeon), summing to 79 s.", "Our DFT code, PBEsol+U DFPT permittivity and Born charges with their ground state (20 atoms, 32 k-points, further k-points of its own for the field's response, spin-polarised): 64 s on 16 vCPUs (Intel Xeon).", "phonopy, phonon spectrum and thermal properties from given force constants (10 atoms): 5 s on 4 vCPUs (AMD EPYC).", "phonopy, phonon spectrum and thermal properties from given force constants (10 atoms): 22 s on 1 vCPU (Intel Xeon).", "phonopy, phonon density of states from given force constants (10 atoms): 9 s on 1 vCPU (Intel Xeon).", "phonopy, phonon dispersion from given force constants (10 atoms): 1 s on 1 vCPU (Intel Xeon).", "Together these used 13 vCPU-hours."]}}